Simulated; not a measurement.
{"formula": "NiPS3", "space_group": "C2/m", "property": "vacancy", "of": {"defect": "Ni vacancy", "charge": 0}, "method": {"name": "r²SCAN+rVV10 supercell, relaxed in a fixed cell", "program": "dft", "known_error": "In 25 pure metals the vacancy's energy was 0.3 eV from the measured one on average and up to 1.1 eV off, and five vacancies other than O's in compounds with a gap were 0.2 to 1.1 eV too low; no alloy or metallic compound was checked, and of magnetic compounds only two oxides, whose O vacancies were 0.3 and 0.9 eV too high."}, "notes": ["It is in an antiferromagnetic supercell of 60 atoms that repeats every 10.0 Å.", "In the compound the chemical potential of Ni is at most its element's, and wherever it is lower, the vacancy costs less by as much.", "Only the neutral defect was calculated, though in a crystal with a gap a charged one may cost less.", "The remaining notes are on the crystal's structure and ground state.", "Without a U, the gap in r²SCAN+rVV10 of a compound with moments on an open d shell can be several times too narrow.", "r²SCAN+rVV10 can choose the wrong magnetic order, or give one to a crystal that really has none."], "structure": {"cell": {"a": 5.806, "b": 10.053, "c": 6.628, "beta": 106.88}, "sites": [["Ni", "4g", 0, 0.1666, 0], ["P", "4i", 0.4424, 0, 0.8295], ["S", "4i", 0.2384, 0, 0.241], ["S", "8j", 0.2516, 0.3287, 0.2403]], "relaxed_in": "r²SCAN+rVV10", "starting_structure": "a calculated one from the Materials Project"}, "values": {"formation_energy_with_its_atom_put_in_its_element_eV": 2.59, "the_same_with_no_atom_moved_eV": 2.96, "element_as": "ferromagnetic fcc Ni (space group Fm-3m)", "change_of_net_moment_muB": 0.0}, "ground_state": {"method": "r²SCAN+rVV10", "program": "dft", "energy_above_hull_meV_per_atom": 0, "magnetic_order": "antiferromagnetic"}, "notes_on_the_results": {"notes": ["Relaxing moves the nearest atoms: 6 S by 0.04 to 0.18 Å outwards.", "The crystal's gap in r²SCAN+rVV10 is 1.54 eV, and the vacancy leaves 1.0 empty states in it, about 1.2 eV above the valence band, and 2.0 empty states about 0.3 eV above the valence band. Further empty levels lie down to about 0.2 eV under the conduction band.", "A learned potential (PET-OMat) gave DFT its first guess, and found no other low minimum by pushing the atoms around this vacancy. Four further starting structures for DFT had a new bond between two of the vacancy's anions. Those gave no clearly lower form."]}, "run_times": {"this_property": ["The learned potential PET-OMat, relaxations of a supercell with a vacancy (59 atoms, 1 defect position): 26 s on 16 vCPUs (AMD EPYC).", "r²SCAN+rVV10 relaxation in a fixed cell, 6 runs (6 k-points, spin-polarised): from 41 s (60 atoms, 4 steps) to 2.0 min (59 atoms, 11 steps) on 16 vCPUs (Intel Xeon), summing to 8.2 min.", "r²SCAN+rVV10 single point, 8 runs (spin-polarised): from 9 s (20 atoms, 48 k-points) to 57 s (59 atoms, 6 k-points) on 16 vCPUs, summing to 4.2 min.", "r²SCAN+rVV10 single point (20 atoms, 18 k-points, spin-polarised): 30 s on 4 vCPUs (Intel Xeon).", "Together these used 3.5 vCPU-hours.", "Its runs, timed or not, include those on the perfect crystal, but not any shared ones behind its element's energy."]}}